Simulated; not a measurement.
{"formula": "AlTe", "space_group": "P6_3/mmc", "property": "Seebeck coefficient against doping and temperature", "of": {"carriers": "electrons"}, "method": {"name": "Boltzmann equation at a constant relaxation time, on HSE06's bands with spin–orbit coupling, as our own script fitted them to its levels and r²SCAN's", "program": "The DFT code and BoltzTraP2 26.3.1", "known_error": "In our only tests with gaps over 1 eV in r²SCAN, on three oxides and TiCoSb, whose gaps reach 2.2 eV, it fell short of all 14 measured coefficients, typically by a third. Our checks add no k-points between the lines that a note describes, so a value can occasionally be off by several times what they show, above all where many bands cross near an edge, as in a supercell."}, "notes": ["Each mass is that of one parabolic band with as many electrons and the same conductivity or Seebeck coefficient.", "The values without an axis are for grains of all orientations side by side.", "While one sign of carrier conducts, the coefficient depends on how the relaxation time changes with energy, and not on its length. The second set of values has scattering in proportion to the density of states, which in doped crystals missed measurements by more, nearly always falling short, and sometimes had the wrong sign.", "The highest power factor is sought among the dopings of 10¹⁷ to 10²¹ per cm³ that give the coefficient the carriers' own sign, and leave the Fermi level within 0.5 eV of the gap.", "Doping only moves the Fermi level in the static crystal's bands, which is crude at 10²¹ per cm³. Phonon drag and polarons are left out, and whether the crystal can be so doped or so heated isn't calculated.", "The remaining notes are on the crystal's structure and ground state.", "Without spin–orbit coupling, a narrow gap in r²SCAN+rVV10 of a compound of Sb, Te, Hg or Tl can be too wide as well as too narrow."], "structure": {"cell": {"a": 4.08, "c": 17.404}, "sites": [["Al", "4f", "1/3", "2/3", 0.1764], ["Te", "4f", "1/3", "2/3", 0.6035]], "relaxed_in": "r²SCAN+rVV10", "starting_structure": "a calculated one, made by putting other elements into a structure from the Materials Project or the Crystallography Open Database and relaxing it with the learned potential PET-OMat"}, "values": {"net_doping_per_cm3": [1e+18, 1e+19, 1e+20, 1e+21], "seebeck_coefficient_microvolt_per_K": {"300 K": [-556, -359, -172, -40], "600 K": [-639, -441, -246, -81], "900 K": [-686, -488, -292, -114]}, "seebeck_coefficient_with_scattering_by_density_of_states_microvolt_per_K": {"300 K": [-515, -319, -139, -20], "600 K": [-598, -400, -207, -42], "900 K": [-639, -443, -247, -66]}, "seebeck_coefficient_by_axis_microvolt_per_K": {"a": {"300 K": [-556, -359, -172, -44], "600 K": [-642, -444, -250, -85], "900 K": [-691, -493, -297, -119]}, "c": {"300 K": [-556, -359, -169, -27], "600 K": [-630, -432, -235, -62], "900 K": [-668, -472, -275, -94]}}, "conductivity_over_relaxation_time_1e18_per_ohm_m_s": {"300 K": [0.066, 0.66, 6.6, 60], "600 K": [0.064, 0.64, 6.4, 57], "900 K": [0.061, 0.61, 6.0, 53]}, "conductivity_over_relaxation_time_by_axis_1e18_per_ohm_m_s": {"a": {"300 K": [0.074, 0.74, 7.4, 71], "600 K": [0.073, 0.73, 7.3, 68], "900 K": [0.07, 0.7, 7.0, 64]}, "c": {"300 K": [0.05, 0.5, 5.0, 38], "600 K": [0.047, 0.47, 4.6, 35], "900 K": [0.042, 0.42, 4.1, 32]}}, "undoped_seebeck_coefficient_microvolt_per_K": {"900 K": -48}, "undoped_seebeck_coefficient_with_scattering_by_density_of_states_microvolt_per_K": {"900 K": 522}, "undoped_seebeck_coefficient_by_axis_microvolt_per_K": {"a": {"900 K": -528}, "c": {"900 K": 458}}, "undoped_conductivity_over_relaxation_time_1e18_per_ohm_m_s": {"900 K": 0.0022}, "undoped_conductivity_over_relaxation_time_by_axis_1e18_per_ohm_m_s": {"a": {"900 K": 0.0017}, "c": {"900 K": 0.0031}}, "undoped_carriers_of_each_sign_per_cm3": {"900 K": 1.7e+16}, "fermi_level_above_the_conduction_band_bottom_eV": {"300 K": [-0.1, -0.04, 0.03, 0.22], "600 K": [-0.26, -0.14, -0.01, 0.21], "900 K": [-0.44, -0.26, -0.07, 0.19]}, "conductivity_mass_in_electron_masses": {"300 K": [0.43, 0.43, 0.43, 0.47], "600 K": [0.44, 0.44, 0.44, 0.49], "900 K": [0.46, 0.47, 0.47, 0.53]}, "seebeck_mass_in_electron_masses": {"300 K": [1.6, 1.6, 1.6, 1.4], "600 K": [1.5, 1.5, 1.5, 1.4], "900 K": [1.5, 1.5, 1.5, 1.4]}, "highest_power_factor_over_relaxation_time_1e10_W_per_m_K2_s": {"300 K": 20, "600 K": 48, "900 K": 75}, "doping_at_that_power_factor_per_cm3": {"300 K": 2e+20, "600 K": 3e+20, "900 K": 5e+20}, "seebeck_coefficient_at_that_power_factor_microvolt_per_K": {"300 K": -141, "600 K": -152, "900 K": -160}, "gap_of_these_bands_eV": 1.38}, "ground_state": {"method": "r²SCAN+rVV10", "program": "dft", "energy_above_hull_meV_per_atom": 2, "magnetic_order": "none"}, "notes_on_the_results": {"notes": ["The bands are r²SCAN's, corrected by a fit to HSE06's own levels at 39 k-points. Near the edges the fit misses a point that is left out of it by about 1 meV, on average.", "The bands have a gap of 1.38 eV, against a gap of 1.05 eV in r²SCAN with spin–orbit coupling.", "The sums count the calculated bands' states within 1.2 eV of the band edges, with BoltzTraP2's limit on the Fermi function's argument (fd._FD_XMAX) set to 60. For the second set, our script finds the mean squared velocity at each energy in bins of 0.005 meV, on up to eight randomly shifted k-meshes.", "BoltzTraP2 interpolated the bands from 226 k-points that symmetry leaves distinct, and misses further points near the edges by about 1 meV. The crystal's lattice planes lie up to 17.4 Å apart, so each k-point near a band edge was put on a line of 12 across the zone, at right angles to those planes. As a check, the sums were repeated with lines of half as many, and with a Fourier series that is smoother from one line to the next, each time with other random shifts. That changes the given tables of Seebeck coefficients and conductivities by 4% or less, with a coefficient's size taken as at least 86 μV/K and at most 500.", "The undoped values hang on the gap, and the coefficient above all on the assumption that electrons and holes have the same relaxation time. At 900 K the two sets disagree even in its sign, so the bands alone don't settle it. At 900 K they hold only for a perfect crystal, since a real one's defects can outnumber so few carriers. At 300 and 600 K so few carriers cross the gap that they aren't given."]}, "run_times": {"this_property": ["r²SCAN single point, 2 runs (8 atoms): 7 s (72 k-points) and 9 s (243 k-points) on 4 vCPUs (AMD EPYC).", "r²SCAN single point with band energies, 3 runs (8 atoms, 72 k-points): from 7 s (bands at 8 k-points) to 11 s (bands at 47 k-points) on 4 vCPUs (AMD EPYC), summing to 26 s.", "r²SCAN+SOC single point with band energies, 4 runs (8 atoms, 72 k-points): from 8 s (bands at 13 k-points) to 25 s (bands at 81 k-points) on 16 vCPUs (AMD EPYC), summing to 50 s.", "r²SCAN+SOC single point with band energies, 2 runs (8 atoms, 72 k-points): 14 s (bands at 5 k-points) and 15 s (bands at 7 k-points) on 4 vCPUs (AMD EPYC).", "Gaussian-process model of a hybrid's correction to the bands, 3 runs: 1 s each on 4 vCPUs (AMD EPYC), summing to 3 s.", "HSE06+SOC single point with band energies, 2 runs (8 atoms, 25 k-points, light settings): 99 s (bands at 15 k-points) and 1.7 min (bands at 19 k-points) on 16 vCPUs (AMD EPYC).", "r²SCAN+SOC single point with band energies (8 atoms, 72 k-points, bands at 130 k-points): 15 s on 16 vCPUs (Intel Xeon).", "BoltzTraP2, band interpolation and Boltzmann transport, 3 runs (8 atoms, 10 bands): from 12 s (226 irreducible k-points) to 16 s (169 irreducible k-points) on 4 vCPUs (AMD EPYC), summing to 42 s.", "Together these used 78 vCPU-minutes."]}}